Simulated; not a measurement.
{"formula": "CsCeFeSe3", "space_group": "Cmcm", "property": "magnetic ground state among collinear orders", "method": {"name": "r²SCAN+rVV10", "program": "dft", "known_error": "On compounds of Ce, Yb and the actinides in our tests, it told rightly whether a magnet has a net moment or is an antiferromagnet in 29 of 41, and gave moments to 30 of 43 that have no magnetic order. Its competing phases and elements may have used any of our builds. Put on one zero, their energies agreed within 0.13 meV per atom in nine of ten, but about one magnetic run in fifty ended in another state."}, "notes": ["The moments are spins alone, and a site's is that within a sphere whose radius is about 0.4 of its atom's shortest bond.", "A label such as Se1 counts that element's sites, in the structure's order.", "r²SCAN leaves the 4f electron of trivalent Ce at the Fermi level, which can make an insulator a metal. A partly filled 4f shell has several states in r²SCAN, and a calculation can end in one that is up to 0.1 eV per atom above the lowest.", "r²SCAN+rVV10 can give a metal moments that are too large, or that the real one lacks, and can choose the wrong order.", "The moment on Ce is the spin alone, without the orbital moment, which opposes the spin and is usually larger.", "r²SCAN puts the magnetic metals Cr, Fe and Co too low in energy beside many of their compounds, so this crystal's energy above the hull may be too high."], "caution": "Some of these results are doubtful; see the notes after them.", "structure": {"cell": {"a": 4.241, "b": 15.867, "c": 11.066}, "sites": [["Cs", "4c", 0, 0.2592, 0.25], ["Ce", "4a", 0, 0, 0], ["Fe", "4c", 0, 0.5313, 0.25], ["Se", "4c", 0, 0.9429, 0.25], ["Se", "8f", 0, 0.3808, 0.5686]], "relaxed_in": "r²SCAN+rVV10", "starting_structure": "a calculated one from the Alexandria database"}, "values": {"magnetic_order": "ferrimagnetic", "kind_of_order_is_decided_in_this_method": false, "net_moment_μB_per_formula_unit": 3.0, "magnetisation_T": 0.19, "site_moments_μB": {"Ce": -0.84, "Fe": 3.32, "Se1": 0.08, "Se2": 0.07}, "spin_polarisation_at_fermi_level_percent": -100, "whole_band_gap_of_the_insulating_spin_eV": 2.52, "list_of_orders": [{"order": "spins opposed in none of the Fe–Fe pairs at 4.24 Å, none at 5.62 Å, all of the Ce–Fe pairs at 3.52 Å and none at 7.94 Å", "energy_meV_per_magnetic_atom": -0.3}, {"order": "the ground state's order (spins opposed in none of the Fe–Fe pairs at 4.24 Å, none at 5.62 Å, all of the Ce–Fe pairs at 3.52 Å and all at 7.94 Å)", "energy_meV_per_magnetic_atom": 0}, {"order": "spins opposed in all of the Fe–Fe pairs at 4.24 Å, none at 5.62 Å, half of the Ce–Fe pairs at 3.52 Å and half at 7.94 Å", "energy_meV_per_magnetic_atom": 10.8}]}, "ground_state": {"method": "r²SCAN+rVV10", "program": "dft", "energy_above_hull_meV_per_atom": 43}, "notes_on_the_results": {"notes": ["By their coarse meshes of k-points, the list's energies can be several meV off.", "The polarisation is averaged over about 0.1 eV, and is negative since it favours the minority spin.", "The magnetic order is undecided, since the lowest states are too close to rank with confidence. One of them has opposed spins and no net moment, and the values are for another. Spins are opposed in all of the Ce–Fe pairs at 3.52 Å and in none of the Ce–Ce pairs at 4.24 Å.", "No state is clearly lower than this one, of those found from 11 collinear starts. The list's distances and energies, per Ce or Fe atom, are from rougher runs with fewer k-points, on the structure relaxed from parallel spins. With the two compared states relaxed and with the full k-points, the lowest of them lies 0.3 meV per Ce or Fe atom below this state, which is too little to count. Some spins of a parallel start turned over by themselves, so there is no relaxed parallel state to compare with. The list leaves out further states, from +12.6 up.", "It is a half-metal, with its gap in the majority spin.", "The ground state's bands, in r²SCAN+rVV10, touch or overlap only slightly, and that functional can close a real gap."]}}